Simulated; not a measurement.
{"formula": "TaTeO5", "space_group": "P1", "property": "orbital make-up of the electronic states", "method": {"name": "r²SCAN, with Löwdin's projections of the states", "program": "our DFT code", "known_error": "In our tests on 61 crystals, our DFT code and VASP agreed within 0.05 eV on a centre and 1 point on a share nine times in ten, but another choice of orbitals often changes a share by 10 to 60% of itself, and typically moves a centre by 0.1 eV, or by 0.3 for an early metal's d and 0.7 for a metal's p."}, "notes": ["Our DFT code projects the states on free atoms' orbitals, made orthogonal by Löwdin's method, and our own script averages over energy, so counts and shares are approximate.", "A shell's centre is the mean energy of the middle 80% of its filled states, over all its element's atoms, and its marks are the means around their 10% and 90% points. Its count includes its share of the bonds, so a formally empty shell has one too.", "What a shell has below the lowest energy that is counted, as in the 2s bands of N, O and F, is left out, so its count can be short.", "Energies are from the valence-band top, and states are counted down to −12 eV, or −17 for Te 5s. A shell may have gaps between its marks, so its centre is a mean and needn't be a level. Weight in a distant band can pull a mark far out, and the centre too.", "The shares of the highest filled and the lowest empty state are means over any states that are degenerate with them. Those within 0.3 eV can differ, since a flatter band nearby can outweigh that state.", "The rest of the states lies in shells that aren't named, such as most elements' outer s, or in no orbital, as between the atoms. Most metals' empty p shells aren't projected on, so their neighbours' counts and shares take in part of that weight.", "These states are calculated without spin–orbit coupling, which would split Ta 5d and Te 5p.", "The remaining notes are on the crystal's structure and ground state.", "The gap in r²SCAN is typically 20 to 30% too narrow, by our tests."], "values": {"filled_shells": {"Ta 5d": {"electrons_per_atom": 2.3, "centre_eV": -4.26, "lower_mark_eV": -6.8, "upper_mark_eV": -2.0}, "Te 5s": {"electrons_per_atom": 1.1, "centre_eV": -8.77, "lower_mark_eV": -11.1, "upper_mark_eV": -0.5}, "Te 5p": {"electrons_per_atom": 1.5, "centre_eV": -5.65, "lower_mark_eV": -7.2, "upper_mark_eV": -1.8}, "O 2p": {"electrons_per_atom": 4.9, "centre_eV": -3.05, "lower_mark_eV": -6.5, "upper_mark_eV": -1.0}}, "shares_within_0.3_eV_of_the_valence_band_top_percent": {"O 2p": 67, "Te 5s": 15, "Te 5p": 9, "Ta 5d": 5, "the rest": 4}, "shares_within_0.3_eV_of_the_conduction_band_bottom_percent": {"O 2p": 31, "Ta 5d": 28, "Te 5s": 24, "Te 5p": 6, "the rest": 11}, "shares_of_the_highest_filled_state_percent": {"O 2p": 67, "Te 5s": 17, "Te 5p": 8, "Ta 5d": 5, "the rest": 4}, "shares_of_the_lowest_empty_state_percent": {"Ta 5d": 29, "O 2p": 27, "Te 5s": 24, "Te 5p": 7, "the rest": 13}}, "structure": {"cell": {"a": 4.83, "b": 5.51, "c": 7.335, "alpha": 69.7, "beta": 73.77, "gamma": 76.38}, "sites": [["Ta", "1a", 0, 0, 0], ["Ta", "1a", 0.0314, 1.002, 0.5026], ["Te", "1a", 0.4866, 0.5218, 0.7205], ["Te", "1a", 0.5301, 0.506, 0.2197], ["O", "1a", 0.1669, 0.6626, 0.1496], ["O", "1a", 0.1944, 0.8272, 0.7694], ["O", "1a", 0.206, 0.2958, 0.8259], ["O", "1a", 0.3372, 0.2081, 0.3904], ["O", "1a", 0.3469, 0.6736, 0.4727], ["O", "1a", 0.6279, 0.3913, 0.9635], ["O", "1a", 0.6537, 0.8955, 0.0303], ["O", "1a", 0.7609, 0.7517, 0.6135], ["O", "1a", 0.7664, 0.2618, 0.6134], ["O", "1a", 0.9585, 0.0853, 0.2426]], "relaxed_in": "r²SCAN", "starting_structure": "a calculated one from the Alexandria database"}, "ground_state": {"method": "r²SCAN", "program": "our DFT code", "energy_above_hull_meV_per_atom": 64, "magnetic_order": "none"}, "run_times": {"this_property": ["Our DFT code, r²SCAN single point with density of states (14 atoms, 120 k-points, 1,188-point k-mesh for the density of states): 72 s on 16 vCPUs (AMD EPYC)."]}}